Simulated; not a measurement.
{"series": "A molecule breaks one of a surface atom's bonds (the etchant: HF; the proton's relay: none; the surface: Si₀.₅Ge₀.₅(100)-(2×1), with one F on each dimer atom; the site: 6; the atom's end groups: F; the atom's bonds to the solid: 3; the kind of bond: one to the solid)", "what_changes": "the bond", "about": "These values are gathered from the members' own records, and the series may have further members that aren't given here. A pair of members is compared in the methods that have both. The methods disagree on it if two put it in opposite orders, each by more than any stated margin, and it's otherwise too close to tell if one is within that margin. Signs are counted likewise. A percentage is null where the mean size is within the margin. Agreement between methods doesn't show that they're right.", "quantities": [{"quantity": "the barrier from the lowest earlier minimum on the surface to the saddle, in eV"}, {"quantity": "the largest rise on the whole way from the reactants to the products, any desorption included, in eV"}, {"quantity": "the saddle's energy from the gas, in eV"}, {"quantity": "the adsorption energy, in eV", "methods_and_checks": ["Plane-wave PAW DFT on slabs in VASP 6.6.1, with no zero-point terms. A learned potential proposed the structures, r²SCAN+rVV10 converged them, and any other method is a single point on those. Where 17 saddles from the same search were set against experiments, mostly for small molecules on silicon and metals, r²SCAN+rVV10's energy from the gas was off by 0.38 eV on average (70% of their mean size), and too low in 16. Against seven measured activation energies of eliminations from silanes, halodisilanes and germanes in the gas, r²SCAN+rVV10 with zero-point terms was off by 0.18 eV on average (8%), and missed our mark on the changes between like reactions (0.28 eV off, or about 100% of their mean size). On those molecules ωB97M-V (7%) and CCSD(T) (5%) met our marks. The highest step of one atom's removal didn't predict the measured activation energies of eight whole etches of Si and SiO₂, and missed our mark. Three of those, all by halogens or their atoms, had a stage for which no path to a stable product was found, and the other five were off by 0.8 eV on average (about 80%). These checks, and any counts of repeated searches, are from calculations in our DFT code, another code. The quickest 26 of 28 steps that were searched afresh in both codes had the same sort of outcome, though in one a search found only a part of the path. Their r²SCAN+rVV10 barriers and other energies differed by a mean 0.018 eV (under 2%), and by at most 0.05 eV but for two reaction energies (0.13 and 0.28 eV), whose searches probably found different products. The other 2 weren't compared. RPBE has no dispersion term, so can put a state that dispersion binds, as it does a large adsorbed molecule, far too high. The methods' agreement is therefore also counted without it. A value “on a cluster” is a hybrid's on the slab, corrected to the named method on a cluster that is cut from it, and so isn't independent of that hybrid's."], "members": [{"member": "to *GeF (a dimer bond)", "note": "Its own record lists a doubt.", "r²SCAN+rVV10": -0.59, "HSE06-D3(BJ)": -0.48, "rev-vdW-DF2": -0.51, "RPBE": -0.13, "ωB97M-V on a cluster": -0.5}, {"member": "to *Si (a back bond)", "note": "Its own record lists a doubt.", "r²SCAN+rVV10": -0.59, "HSE06-D3(BJ)": -0.48, "rev-vdW-DF2": -0.52, "RPBE": -0.13, "ωB97M-V on a cluster": -0.51}], "agreement": {"margin": 0.03, "all methods but RPBE and ωB97M-V on a cluster": {"on_each_member's_sign": {"agree": 2, "disagree": 0}, "on_each_pair's_order": {"agree": 0, "disagree": 0, "too_close_to_tell": 1}}, "all methods": {"on_each_member's_sign": {"agree": 2, "disagree": 0}, "on_each_pair's_order": {"agree": 0, "disagree": 0, "too_close_to_tell": 1}}, "HSE06-D3(BJ) against r²SCAN+rVV10": {"on_each_member's_sign": {"agree": 2, "disagree": 0}, "on_each_pair's_order": {"agree": 0, "disagree": 0, "too_close_to_tell": 1}, "mean_difference": 0.11, "mean_absolute_difference_as_percent_of_the_mean_size": 18.6, "mean_absolute_difference_in_changes_between_members_as_percent_of_their_mean_size": null}, "rev-vdW-DF2 against r²SCAN+rVV10": {"on_each_member's_sign": {"agree": 2, "disagree": 0}, "on_each_pair's_order": {"agree": 0, "disagree": 0, "too_close_to_tell": 1}, "mean_difference": 0.075, "mean_absolute_difference_as_percent_of_the_mean_size": 12.7, "mean_absolute_difference_in_changes_between_members_as_percent_of_their_mean_size": null}, "RPBE against r²SCAN+rVV10": {"on_each_member's_sign": {"agree": 2, "disagree": 0}, "on_each_pair's_order": {"agree": 0, "disagree": 0, "too_close_to_tell": 1}, "mean_difference": 0.46, "mean_absolute_difference_as_percent_of_the_mean_size": 78.0, "mean_absolute_difference_in_changes_between_members_as_percent_of_their_mean_size": null}, "ωB97M-V on a cluster against r²SCAN+rVV10": {"on_each_member's_sign": {"agree": 2, "disagree": 0}, "on_each_pair's_order": {"agree": 0, "disagree": 0, "too_close_to_tell": 1}, "mean_difference": 0.085, "mean_absolute_difference_as_percent_of_the_mean_size": 14.4, "mean_absolute_difference_in_changes_between_members_as_percent_of_their_mean_size": null}}}, {"quantity": "the reaction energy, in eV", "methods_and_checks": ["Plane-wave PAW DFT on slabs in VASP 6.6.1, with no zero-point terms. A learned potential proposed the structures, r²SCAN+rVV10 converged them, and any other method is a single point on those. Where 17 saddles from the same search were set against experiments, mostly for small molecules on silicon and metals, r²SCAN+rVV10's energy from the gas was off by 0.38 eV on average (70% of their mean size), and too low in 16. Against seven measured activation energies of eliminations from silanes, halodisilanes and germanes in the gas, r²SCAN+rVV10 with zero-point terms was off by 0.18 eV on average (8%), and missed our mark on the changes between like reactions (0.28 eV off, or about 100% of their mean size). On those molecules ωB97M-V (7%) and CCSD(T) (5%) met our marks. The highest step of one atom's removal didn't predict the measured activation energies of eight whole etches of Si and SiO₂, and missed our mark. Three of those, all by halogens or their atoms, had a stage for which no path to a stable product was found, and the other five were off by 0.8 eV on average (about 80%). These checks, and any counts of repeated searches, are from calculations in our DFT code, another code. The quickest 26 of 28 steps that were searched afresh in both codes had the same sort of outcome, though in one a search found only a part of the path. Their r²SCAN+rVV10 barriers and other energies differed by a mean 0.018 eV (under 2%), and by at most 0.05 eV but for two reaction energies (0.13 and 0.28 eV), whose searches probably found different products. The other 2 weren't compared. RPBE has no dispersion term, so can put a state that dispersion binds, as it does a large adsorbed molecule, far too high. The methods' agreement is therefore also counted without it. A value “on a cluster” is a hybrid's on the slab, corrected to the named method on a cluster that is cut from it, and so isn't independent of that hybrid's."], "members": [{"member": "to *GeF (a dimer bond)", "note": "Its own record lists a doubt.", "r²SCAN+rVV10": -1.77, "HSE06-D3(BJ)": -1.51, "rev-vdW-DF2": -1.54, "RPBE": -0.97, "ωB97M-V on a cluster": -1.75}, {"member": "to *Si (a back bond)", "note": "Its own record lists a doubt.", "r²SCAN+rVV10": -0.94, "HSE06-D3(BJ)": -0.68, "rev-vdW-DF2": -0.79, "RPBE": -0.39, "ωB97M-V on a cluster": -0.92}], "agreement": {"margin": 0.03, "all methods but RPBE and ωB97M-V on a cluster": {"on_each_member's_sign": {"agree": 2, "disagree": 0}, "on_each_pair's_order": {"agree": 1, "disagree": 0}}, "all methods": {"on_each_member's_sign": {"agree": 2, "disagree": 0}, "on_each_pair's_order": {"agree": 1, "disagree": 0}}, "HSE06-D3(BJ) against r²SCAN+rVV10": {"on_each_member's_sign": {"agree": 2, "disagree": 0}, "on_each_pair's_order": {"agree": 1, "disagree": 0}, "mean_difference": 0.26, "mean_absolute_difference_as_percent_of_the_mean_size": 19.2, "mean_absolute_difference_in_changes_between_members_as_percent_of_their_mean_size": 0.0}, "rev-vdW-DF2 against r²SCAN+rVV10": {"on_each_member's_sign": {"agree": 2, "disagree": 0}, "on_each_pair's_order": {"agree": 1, "disagree": 0}, "mean_difference": 0.19, "mean_absolute_difference_as_percent_of_the_mean_size": 14.0, "mean_absolute_difference_in_changes_between_members_as_percent_of_their_mean_size": 9.6}, "RPBE against r²SCAN+rVV10": {"on_each_member's_sign": {"agree": 2, "disagree": 0}, "on_each_pair's_order": {"agree": 1, "disagree": 0}, "mean_difference": 0.675, "mean_absolute_difference_as_percent_of_the_mean_size": 49.8, "mean_absolute_difference_in_changes_between_members_as_percent_of_their_mean_size": 30.1}, "ωB97M-V on a cluster against r²SCAN+rVV10": {"on_each_member's_sign": {"agree": 2, "disagree": 0}, "on_each_pair's_order": {"agree": 1, "disagree": 0}, "mean_difference": 0.02, "mean_absolute_difference_as_percent_of_the_mean_size": 1.5, "mean_absolute_difference_in_changes_between_members_as_percent_of_their_mean_size": 0.0}}}]}